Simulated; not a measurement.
{"formula": "Sr2BiInO6", "space_group": "P2_1/c", "property": "infrared spectrum", "method": {"name": "r²SCAN, from the harmonic vibrations at Γ and the Born charges", "program": "dft", "known_error": "In our tests of r²SCAN on 200 measured infrared and Raman lines of 41 crystals, half of the frequencies were within 1.6% and nine in ten within 7%, soft ones worst, but no intensity was compared with a measurement."}, "notes": ["By symmetry, the optical modes are 12Ag + 12Bg, seen in Raman spectra alone; and 17Au + 16Bu, seen in infrared spectra alone.", "Only a few kinds of bond are examined in naming a mode's motion, so it may also stretch others.", "The lines are at their harmonic, transverse frequencies. Stability away from Γ wasn't calculated. Intensities are areas, averaged over directions and for a mole of the formula as it's written. A relative one has the largest as 100, and is null where symmetry forbids the line. Brackets give the direction of the field that is absorbed. Only the main shares of the kinetic energy are given.", "The values leave out spin–orbit coupling.", "The remaining notes are on the crystal's structure and ground state.", "The gap of an oxide of Zn, Cd, In or tetravalent Sn in r²SCAN is often half the real one."], "caution": "Some of these results are doubtful; see the notes after them.", "values": {"infrared_active_lines": 33, "strongest_line_cm-1": 257, "its_intensity_km_per_mol": 948, "total_intensity_km_per_mol": 6999, "highest_polar_longitudinal_frequency_cm-1": 638, "lines": [{"frequency_cm-1": 80, "symmetry": "Au (∥ b)", "relative_intensity": 0, "raman_active": false, "kinetic_energy": "Bi 41%, Sr 34%, O 16%"}, {"frequency_cm-1": 93, "symmetry": "Bu (⊥ b)", "relative_intensity": 4, "raman_active": false, "kinetic_energy": "Bi 59%, Sr 20%, O 15%"}, {"frequency_cm-1": 104, "symmetry": "Au (∥ b)", "relative_intensity": 3, "raman_active": false, "kinetic_energy": "Sr 70%"}, {"frequency_cm-1": 108, "symmetry": "Bu (⊥ b)", "relative_intensity": 2, "raman_active": false, "kinetic_energy": "Sr 49%, In 40%"}, {"frequency_cm-1": 109, "symmetry": "Ag", "relative_intensity": null, "raman_active": true, "kinetic_energy": "Sr 86%"}, {"frequency_cm-1": 116, "symmetry": "Bg", "relative_intensity": null, "raman_active": true, "kinetic_energy": "Sr 96%"}, {"frequency_cm-1": 117, "symmetry": "Ag", "relative_intensity": null, "raman_active": true, "kinetic_energy": "Sr 55%, O 45%"}, {"frequency_cm-1": 118, "symmetry": "Au (∥ b)", "relative_intensity": 0, "raman_active": false, "kinetic_energy": "Sr 41%, Bi 29%, In 26%"}, {"frequency_cm-1": 121, "symmetry": "Au (∥ b)", "relative_intensity": 0, "raman_active": false, "kinetic_energy": "Bi 45%, In 34%, Sr 15%"}, {"frequency_cm-1": 126, "symmetry": "Bu (⊥ b)", "relative_intensity": 22, "raman_active": false, "kinetic_energy": "Sr 59%, Bi 17%, O 17%"}, {"frequency_cm-1": 127, "symmetry": "Ag", "relative_intensity": null, "raman_active": true, "kinetic_energy": "Sr 91%"}, {"frequency_cm-1": 140, "symmetry": "Bg", "relative_intensity": null, "raman_active": true, "kinetic_energy": "Sr 68%, O 32%"}, {"frequency_cm-1": 141, "symmetry": "Bu (⊥ b)", "relative_intensity": 13, "raman_active": false, "kinetic_energy": "Sr 59%, Bi 17%"}, {"frequency_cm-1": 148, "symmetry": "Au (∥ b)", "relative_intensity": 7, "raman_active": false, "kinetic_energy": "Sr 65%, Bi 19%"}, {"frequency_cm-1": 151, "symmetry": "Bg", "relative_intensity": null, "raman_active": true, "kinetic_energy": "Sr 74%, O 26%"}, {"frequency_cm-1": 152, "symmetry": "Bg", "relative_intensity": null, "raman_active": true, "kinetic_energy": "O 54%, Sr 46%"}, {"frequency_cm-1": 170, "symmetry": "Au (∥ b)", "relative_intensity": 10, "raman_active": false, "kinetic_energy": "In 54%, O 22%, Bi 22%"}, {"frequency_cm-1": 179, "symmetry": "Bg", "relative_intensity": null, "raman_active": true, "kinetic_energy": "O 96%"}, {"frequency_cm-1": 182, "symmetry": "Ag", "relative_intensity": null, "raman_active": true, "kinetic_energy": "Sr 54%, O 46%"}, {"frequency_cm-1": 185, "symmetry": "Au (∥ b)", "relative_intensity": 0, "raman_active": false, "kinetic_energy": "O 85%"}, {"frequency_cm-1": 191, "symmetry": "Bu (⊥ b)", "relative_intensity": 42, "raman_active": false, "kinetic_energy": "In 56%, O 31%"}, {"frequency_cm-1": 193, "symmetry": "Bu (⊥ b)", "relative_intensity": 38, "raman_active": false, "kinetic_energy": "In 57%, O 31%"}, {"frequency_cm-1": 204, "symmetry": "Au (∥ b)", "relative_intensity": 13, "raman_active": false, "kinetic_energy": "In 65%, Bi 23%"}, {"frequency_cm-1": 204, "symmetry": "Bu (⊥ b)", "relative_intensity": 4, "raman_active": false, "kinetic_energy": "In 35%, Sr 23%, O 22%"}, {"frequency_cm-1": 218, "symmetry": "Au (∥ b)", "relative_intensity": 3, "raman_active": false, "kinetic_energy": "O 57%, In 18%"}, {"frequency_cm-1": 219, "symmetry": "Bu (⊥ b)", "relative_intensity": 9, "raman_active": false, "kinetic_energy": "O 51%, Bi 31%"}, {"frequency_cm-1": 221, "symmetry": "Ag", "relative_intensity": null, "raman_active": true, "kinetic_energy": "O 95%"}, {"frequency_cm-1": 226, "symmetry": "Bu (⊥ b)", "relative_intensity": 7, "raman_active": false, "kinetic_energy": "O 51%, Bi 27%"}, {"frequency_cm-1": 236, "symmetry": "Au (∥ b)", "relative_intensity": 0, "raman_active": false, "kinetic_energy": "O 51%, Sr 21%, In 15%"}, {"frequency_cm-1": 257, "symmetry": "Ag", "relative_intensity": null, "raman_active": true, "kinetic_energy": "O 96%"}, {"frequency_cm-1": 257, "symmetry": "Au (∥ b)", "relative_intensity": 100, "raman_active": false, "kinetic_energy": "O 69%, Bi 24%"}, {"frequency_cm-1": 282, "symmetry": "Bg", "relative_intensity": null, "raman_active": true, "kinetic_energy": "O 93%"}, {"frequency_cm-1": 292, "symmetry": "Ag", "relative_intensity": null, "raman_active": true, "kinetic_energy": "O 96%"}, {"frequency_cm-1": 293, "symmetry": "Bu (⊥ b)", "relative_intensity": 11, "raman_active": false, "kinetic_energy": "O 70%"}, {"frequency_cm-1": 310, "symmetry": "Au (∥ b)", "relative_intensity": 0, "raman_active": false, "kinetic_energy": "O 88%"}, {"frequency_cm-1": 319, "symmetry": "Bu (⊥ b)", "relative_intensity": 76, "raman_active": false, "kinetic_energy": "O 85%"}, {"frequency_cm-1": 322, "symmetry": "Bg", "relative_intensity": null, "raman_active": true, "kinetic_energy": "O 97%"}, {"frequency_cm-1": 326, "symmetry": "Bu (⊥ b)", "relative_intensity": 96, "raman_active": false, "kinetic_energy": "O 86%"}, {"frequency_cm-1": 352, "symmetry": "Bu (⊥ b)", "relative_intensity": 1, "raman_active": false, "kinetic_energy": "O 97%"}, {"frequency_cm-1": 357, "symmetry": "Au (∥ b)", "relative_intensity": 2, "raman_active": false, "kinetic_energy": "O 89%"}, {"frequency_cm-1": 359, "symmetry": "Bg", "relative_intensity": null, "raman_active": true, "kinetic_energy": "O 99%"}, {"frequency_cm-1": 376, "symmetry": "Ag", "relative_intensity": null, "raman_active": true, "kinetic_energy": "O 100%"}, {"frequency_cm-1": 379, "symmetry": "Ag", "relative_intensity": null, "raman_active": true, "kinetic_energy": "O 100%"}, {"frequency_cm-1": 407, "symmetry": "Bg", "relative_intensity": null, "raman_active": true, "kinetic_energy": "O 100%"}, {"frequency_cm-1": 414, "symmetry": "Au (∥ b)", "relative_intensity": 11, "raman_active": false, "kinetic_energy": "O 88%"}, {"frequency_cm-1": 455, "symmetry": "Bg", "relative_intensity": null, "raman_active": true, "kinetic_energy": "O 100%", "motion": "stretches Bi–O and In–O"}, {"frequency_cm-1": 456, "symmetry": "Ag", "relative_intensity": null, "raman_active": true, "kinetic_energy": "O 100%", "motion": "stretches Bi–O and In–O"}, {"frequency_cm-1": 456, "symmetry": "Ag", "relative_intensity": null, "raman_active": true, "kinetic_energy": "O 100%", "motion": "stretches Bi–O and In–O"}, {"frequency_cm-1": 548, "symmetry": "Bu (⊥ b)", "relative_intensity": 0, "raman_active": false, "kinetic_energy": "O 96%", "motion": "stretches Bi–O and In–O"}, {"frequency_cm-1": 549, "symmetry": "Au (∥ b)", "relative_intensity": 97, "raman_active": false, "kinetic_energy": "O 96%", "motion": "stretches Bi–O and In–O"}, {"frequency_cm-1": 557, "symmetry": "Au (∥ b)", "relative_intensity": 0, "raman_active": false, "kinetic_energy": "O 95%", "motion": "stretches Bi–O and In–O"}, {"frequency_cm-1": 561, "symmetry": "Au (∥ b)", "relative_intensity": 1, "raman_active": false, "kinetic_energy": "O 96%", "motion": "stretches Bi–O and In–O"}, {"frequency_cm-1": 562, "symmetry": "Bu (⊥ b)", "relative_intensity": 88, "raman_active": false, "kinetic_energy": "O 96%", "motion": "stretches Bi–O and In–O"}, {"frequency_cm-1": 567, "symmetry": "Bu (⊥ b)", "relative_intensity": 73, "raman_active": false, "kinetic_energy": "O 96%", "motion": "stretches Bi–O and In–O"}, {"frequency_cm-1": 611, "symmetry": "Bg", "relative_intensity": null, "raman_active": true, "kinetic_energy": "O 99%", "motion": "stretches Bi–O and In–O"}, {"frequency_cm-1": 650, "symmetry": "Ag", "relative_intensity": null, "raman_active": true, "kinetic_energy": "O 100%", "motion": "stretches Bi–O and In–O"}, {"frequency_cm-1": 652, "symmetry": "Bg", "relative_intensity": null, "raman_active": true, "kinetic_energy": "O 100%", "motion": "stretches Bi–O and In–O"}]}, "structure": {"cell": {"a": 5.822, "b": 5.909, "c": 10.103, "beta": 125.15}, "sites": [["Sr", "4e", 0.2604, 0.0422, 0.7506], ["Bi", "2a", 0, 0, 0], ["In", "2d", 0.5, 0, 0.5], ["O", "4e", 0.1608, 0.0275, 0.2467], ["O", "4e", 0.249, 0.7119, 0.0464], ["O", "4e", 0.334, 0.2047, 0.0443]], "relaxed_in": "r²SCAN", "starting_structure": "a calculated one from the Alexandria database"}, "ground_state": {"method": "r²SCAN", "program": "dft", "energy_above_hull_meV_per_atom": 0, "magnetic_order": "none"}, "notes_on_the_results": {"notes": ["The second strongest line, at 549 cm⁻¹, is 97% as strong as the strongest, so a small error could make them change places.", "The Born charges, as means over directions and each element's atoms, are 2.48 for Sr, 4.62 for Bi, 3.84 for In and −2.24 for O. A line's dipole needn't follow from the mean Born charges, since their principal values run from −3.11 to −1.68 for O.", "The remaining notes are on the crystal's structure and ground state.", "Learned potentials relaxed some other structures of this formula and put them higher, and DFT didn't calculate them, so one may still be lower."]}, "run_times": {"this_property": ["r²SCAN DFPT Γ-point phonons, permittivity and Born charges with their ground state (20 atoms, 60 k-points, further k-points of its own for the field's response): 2.0 min on 16 vCPUs (Intel Xeon)."]}}